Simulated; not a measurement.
{"formula": "ZnSnSb2", "space_group": "I-42d", "property": "point defect", "of": {"defect": "interstitial Sn"}, "method": {"name": "HSE06 supercell at one k-point, with the atoms held where r²SCAN+rVV10 left them after a search in PBEsol, and corrected for its size", "program": "VASP 6.6.1, with our DFT code for the band gap and the permittivities, our DFT code for the step to the valence-band top, and pydefect 0.10.1 for the correction", "known_error": "This sort of defect wasn't checked systematically, but donors' levels deeper than 0.1 eV were 0.3 eV from measured ones on average, and anion vacancies' 0.5 eV. Any check of this hybrid's levels against measurement, here or in the notes, used r²SCAN's step from the supercell's highest filled level to the valence-band top. None was repeated with the hybrid's own step, which is used here. That step is calculated in our DFT code, and is taken to be the same in VASP."}, "notes": ["Only its likeliest places were calculated, so a lower one may have been missed. Only the nearest neighbours are listed, so longer bonds may be left out.", "The remaining notes are on the crystal's structure and ground state.", "With spin–orbit coupling a gap in r²SCAN+rVV10 is usually too narrow, so it needn't be nearer the real one than the gap without."], "caution": "Some of these results are doubtful; see the notes after them.", "values": {"host_band_gap_eV": 0.57, "stable_charges": [2, 0], "further_charges_may_be_stable": true, "transition_levels": [{"charges": "+2/0", "above_valence_band_eV": 0.51, "below_conduction_band_eV": 0.06}]}, "structure": {"cell": {"a": 6.277, "c": 12.607}, "sites": [["Zn", "4a", 0, 0, 0], ["Sn", "4b", 0, 0, 0.5], ["Sb", "8d", 0.2234, 0.25, 0.125]], "relaxed_in": "r²SCAN+rVV10", "starting_structure": "a calculated one from the Materials Project"}, "ground_state": {"method": "r²SCAN+rVV10", "program": "our DFT code", "energy_above_hull_meV_per_atom": 0, "magnetic_order": "none"}, "notes_on_the_results": {"notes": ["Charges from +4 to 0 were calculated, in a supercell of 48 atoms whose images lie 11.8 Å apart. There, at one mean-value k-point, away from Γ, VASP relaxed 19 defect structures with PBEsol, and then, with r²SCAN+rVV10, the best at each charge that the defect held. A relaxation stops, often at its first step in the second functional, once it is predicted to gain under 4 meV more in the first or 8 meV in the second, and that gain is counted. One that runs out of steps may have up to 50 meV left. The size correction (after Kumagai and Oba) uses a static permittivity of 15.2 to 15.4 by axis, from our DFT code's perturbation theory with r²SCAN. That functional gives this crystal a direct gap of only 0.26 eV, so the permittivity is a rough one, from a coarse k-mesh that avoids the points of high symmetry.", "VASP then ran HSE06 on three of the defect's structures and on the perfect cell, with the atoms held. Those are the states that were stable in r²SCAN or might become so, and the hybrid hasn't tested any other charge. The valence-band top is the perfect cell's highest level, moved by HSE06's own step from its k-point to the true top, and the gap of 0.6 eV is HSE06's by our DFT code. Spin–orbit coupling is left out, and may narrow that gap by up to a few tenths of an eV. The step from the perfect cell's highest filled level to the valence-band top is 0.55 eV, by two HSE06 runs in our DFT code on r²SCAN+rVV10's structures: the perfect supercell at its one k-point, and the crystal's own cell on a k-mesh. Having only one k-point shifts that level, usually downwards through the exact exchange, and counting the step from it cancels that error.", "As the Fermi level rises through the gap, the defect's charge goes from +2 to 0. (+2/0) lies 0.51 eV above the valence-band top and 0.06 eV below the conduction-band bottom. It takes more than one electron at once, but there the charge +1 lies 0.05 eV higher by a hydrogen-like estimate, so near that a negative U isn't shown. No negative state was found to be stable in the gap.", "Counting from the valence-band top, the study from r²SCAN+rVV10's energies, in the same gap, has (+2/0) at 0.41 eV.", "At a charge of +2, it has 2 Zn at 2.82 Å, 6 Sb at 3.03 to 3.31 Å and 2 Sn at 3.08 Å. At a charge of 0, it has 2 Sn at 2.83 to 3.14 Å, 4 Sb at 2.86 to 3.26 Å and 1 Zn at 2.89 Å, and one Sb atom has moved 1.3 Å off its site.", "No run was made at a negative charge, since the search stops where PBEsol shows no level of the defect's own for more electrons, so such a state isn't ruled out.", "The remaining notes are on the crystal's structure and ground state.", "In r²SCAN+rVV10, a gap as narrow as this crystal's is often half the real one, or less."]}, "run_times": {"this_property": ["Our DFT code, r²SCAN single point, 2 runs (8 atoms): 7 s (36 k-points) and 10 s (147 k-points) on 4 vCPUs (AMD EPYC).", "Our DFT code, r²SCAN single point with band energies, 5 runs (8 atoms): from 10 s (75 k-points, bands at 4 k-points) to 23 s (5×5×5 k-mesh, bands at 61 k-points) on 4 vCPUs (AMD EPYC), summing to 68 s.", "Our DFT code, HSE06 single point with band energies, 2 runs (8 atoms, 75 k-points, bands at 3 k-points): 73 s to 1.9 min each on 16 vCPUs (AMD EPYC).", "Our DFT code, r²SCAN DFPT permittivity and Born charges with their ground state (8 atoms, 32 k-points): 4.1 min on 4 vCPUs (AMD EPYC).", "Our DFT code, r²SCAN DFPT Γ-point phonons with their ground state (8 atoms, 32 k-points): 21 min on 4 vCPUs (AMD EPYC).", "pydefect, finite-size charge corrections, 17 runs: 2 to 3 s each on 4 vCPUs, summing to 35 s.", "Our DFT code, HSE06 single point of the perfect supercell for the step to the valence-band top (48 atoms, 1 k-point): 29 s on 16 vCPUs (Intel Xeon).", "Our DFT code, HSE06 single point with band edges for the step to the valence-band top (8 atoms, 100 k-points): 35 s on 16 vCPUs (Intel Xeon).", "Its runs, timed or not, include those on the perfect crystal, and the semilocal search for the defect's structures."]}}